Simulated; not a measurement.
{"formula": "Zr6MoIn", "space_group": "R-3", "property": "orbital make-up of the electronic states", "method": {"name": "r²SCAN, with Löwdin's projections of the states", "program": "our DFT code", "known_error": "In our tests on 61 crystals, our DFT code and VASP agreed within 0.05 eV on a centre and 1 point on a share nine times in ten, but another choice of orbitals often changes a share by 10 to 60% of itself, and typically moves a centre by 0.1 eV, or by 0.3 for an early metal's d and 0.7 for a metal's p."}, "notes": ["Our DFT code projects the states on free atoms' orbitals, made orthogonal by Löwdin's method, and our own script averages over energy, so counts and shares are approximate.", "A shell's centre is the mean energy of the middle 80% of its filled states, over all its element's atoms, and its marks are the means around their 10% and 90% points. Its count includes its share of the bonds, so a formally empty shell has one too.", "Energies are from the Fermi level, and states are counted down to −17 eV. A shell may have gaps between its marks, so its centre is a mean and needn't be a level. Weight in a distant band can pull a mark far out, and the centre too.", "Densities of states are of both spins, and are converged to about 5%, except beside narrow peaks and in dips. Those at the Fermi level are averaged over about 0.1 eV, so beside a steep edge they take in its tail.", "The rest of the states lies in shells that aren't named, such as most elements' outer s, or in no orbital, as between the atoms. Most metals' empty p shells aren't projected on, so their neighbours' counts and shares take in part of that weight.", "These states are calculated without spin–orbit coupling, which would split In 5p."], "structure": {"cell": {"a": 8.184, "c": 9.086}, "sites": [["Zr", "18f", 0.0176, 0.2404, 0.2244], ["Mo", "3a", 0, 0, 0], ["In", "3b", 0, 0, 0.5]], "relaxed_in": "r²SCAN", "starting_structure": "a calculated one from the Alexandria database"}, "values": {"filled_shells": {"Zr 4d": {"electrons_per_atom": 3.1, "centre_eV": -1.5, "lower_mark_eV": -3.0, "upper_mark_eV": -0.3}, "Mo 4d": {"electrons_per_atom": 5.4, "centre_eV": -1.56, "lower_mark_eV": -2.7, "upper_mark_eV": -0.5}, "In 5s": {"electrons_per_atom": 1.1, "centre_eV": -6.24, "lower_mark_eV": -6.8, "upper_mark_eV": -4.0}, "In 5p": {"electrons_per_atom": 2.6, "centre_eV": -2.22, "lower_mark_eV": -3.8, "upper_mark_eV": -0.8}}, "states_at_the_fermi_level_per_eV_per_atom": 0.96, "mean_states_per_eV_per_atom_in_ranges_from_the_fermi_level": {"−1.5 to 0 eV": 1.21, "−0.3 to 0 eV": 0.89, "0 to 0.3 eV": 1.1, "0 to 1.5 eV": 0.91}, "shares_at_the_fermi_level_percent": {"Zr 4d": 76, "Mo 4d": 10, "In 5p": 3, "the rest": 11}, "states_at_the_fermi_level_per_eV_per_atom_of_its_element": {"Zr 4d": 0.98, "Mo 4d": 0.79, "In 5s": 0.028, "In 5p": 0.22}}, "ground_state": {"method": "r²SCAN", "program": "our DFT code", "energy_above_hull_meV_per_atom": 104, "magnetic_order": "none"}, "notes_on_the_results": {"notes": ["Within 1.5 eV of the Fermi level the density of states, per eV and atom and averaged over about 0.1 eV, is highest (1.79) at the lower end of that range. Within 1.5 eV of the Fermi level it is lowest (0.68) at +1.20 eV."]}, "run_times": {"this_property": ["Our DFT code, r²SCAN single point with density of states (8 atoms, 7×7×7 k-mesh, 12×12×12 k-mesh for the density of states): 36 s on 16 vCPUs (Intel Xeon)."]}}